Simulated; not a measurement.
{"formula": "VAu5", "space_group": "Cmmm", "property": "magnetic ground state among collinear orders", "method": {"name": "r²SCAN", "program": "dft", "known_error": "On metals of V to Ni other than oxides and halides in our tests, it told rightly whether a magnet has a net moment or is an antiferromagnet in 82 of 96, made strong magnets' net moments 14% too large on average, and gave moments to 13 of 22 that have no magnetic order. Its competing phases and elements may have used one too. Put on one zero, their energies agreed within 0.13 meV per atom in nine of ten, but about one magnetic run in fifty ended in another state."}, "notes": ["The moments are spins alone, and a site's is that within a sphere whose radius is about 0.4 of its atom's shortest bond.", "The values with spin–orbit coupling rest on a further run, with no atom moved and the spins started along c. All the others leave it out.", "r²SCAN can give a metal moments that are too large, or that the real one lacks, and can choose the wrong order."], "caution": "Some of these results are doubtful; see the notes after them.", "values": {"magnetic_order": "antiferromagnetic", "kind_of_order_is_decided_in_this_method": true, "net_moment_μB_per_formula_unit": 0.0, "site_moments_μB": {"V": [2.54, -2.54]}, "with_spin_orbit": {"sizes_of_spin_moments_μB": {"V": 2.51}}, "without_it_on_the_same_k_points": {"sizes_of_spin_moments_μB": {"V": 2.54}}, "list_of_orders": [{"order": "the ground state's order (spins opposed in all of the V–V pairs at 4.04 Å, all at 4.14 Å and half at 6.51 Å)", "energy_meV_per_magnetic_atom": -38}, {"order": "parallel spins", "energy_meV_per_magnetic_atom": 0}, {"order": "spins opposed in none of the V–V pairs at 4.04 Å, none at 4.14 Å and all at 6.51 Å", "energy_meV_per_magnetic_atom": 10.4}, {"order": "spins opposed in all of the V–V pairs at 4.04 Å, none at 4.14 Å and none at 6.51 Å", "energy_meV_per_magnetic_atom": 33}]}, "structure": {"cell": {"a": 4.17, "b": 12.298, "c": 4.03}, "sites": [["V", "2a", 0, 0, 0], ["Au", "2c", 0.5, 0, 0.5], ["Au", "4i", 0, 0.337, 0], ["Au", "4j", 0, 0.1628, 0.5]], "relaxed_in": "r²SCAN", "starting_structure": "a calculated one from the Alexandria database"}, "ground_state": {"method": "r²SCAN", "program": "dft", "energy_above_hull_meV_per_atom": 39}, "notes_on_the_results": {"notes": ["By their coarse meshes of k-points, the list's energies can be several meV off.", "Spins are opposed in all of the V–V pairs at 4.03 Å and in all at 4.17 Å. The spins form alternating (111) layers, 2.8 Å apart.", "This is the lowest state found from seven collinear starts. The list's distances and energies, per V, are from rougher runs with fewer k-points, on the structure relaxed from parallel spins. With the two compared states relaxed and with the full k-points, this state lies 42 meV per V below parallel spins. The list leaves out further states, from +39 up."]}}